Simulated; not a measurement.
{"formula": "Ag3Sc(AsO4)2", "space_group": "C2/m", "property": "infrared spectrum", "method": {"name": "r²SCAN, from the harmonic vibrations at Γ and the Born charges", "program": "dft", "known_error": "In our tests of r²SCAN on 200 measured infrared and Raman lines of 41 crystals, half of the frequencies were within 1.6% and nine in ten within 7%, soft ones worst, but no intensity was compared with a measurement."}, "notes": ["By symmetry, the optical modes are 11Ag + 7Bg, seen in Raman spectra alone; and 8Au + 13Bu, seen in infrared spectra alone.", "Only a few kinds of bond are examined in naming a mode's motion, so it may also stretch others.", "The lines are at their harmonic, transverse frequencies, and a negative one is imaginary. Stability away from Γ wasn't calculated. Intensities are areas, averaged over directions and for a mole of the formula as it's written. A relative one has the largest as 100, and is null where symmetry forbids the line. Brackets give the direction of the field that is absorbed. Only the main shares of the kinetic energy are given.", "The remaining notes are on the crystal's structure and ground state.", "r²SCAN puts Cu's and Ag's filled d levels too high, so such a compound's gap is typically 0.8 to 1.5 eV too narrow, and can close."], "caution": "Some of these results are doubtful; see the notes after them.", "structure": {"cell": {"a": 9.068, "b": 5.736, "c": 7.207, "beta": 94.28}, "sites": [["Ag", "2a", 0, 0, 0], ["Ag", "4i", 0.3265, 0, 0.8006], ["Sc", "2c", 0, 0, 0.5], ["As", "4i", 0.3407, 0, 0.2904], ["O", "4i", 0.2281, 0, 0.4659], ["O", "4i", 0.2403, 0, 0.0852], ["O", "8j", 0.0442, 0.2647, 0.7003]], "relaxed_in": "r²SCAN", "starting_structure": "a calculated one, made by putting other elements into a structure from the Materials Project or the Crystallography Open Database and relaxing it with the learned potential PET-OMat"}, "values": {"infrared_active_lines": 21, "strongest_line_cm-1": null, "as_calculated_for_the_unstable_structure": {"strongest_line_cm-1": 744, "its_intensity_km_per_mol": 1852, "total_intensity_km_per_mol": 9317, "highest_polar_longitudinal_frequency_cm-1": 889, "lines": [{"frequency_cm-1": -21, "symmetry": "Au (∥ b)", "relative_intensity": 3, "raman_active": false, "kinetic_energy": "Ag 68%, O 21%"}, {"frequency_cm-1": 43, "symmetry": "Ag", "relative_intensity": null, "raman_active": true, "kinetic_energy": "Ag 89%"}, {"frequency_cm-1": 43, "symmetry": "Bg", "relative_intensity": null, "raman_active": true, "kinetic_energy": "Ag 98%"}, {"frequency_cm-1": 47, "symmetry": "Au (∥ b)", "relative_intensity": 3, "raman_active": false, "kinetic_energy": "Ag 75%"}, {"frequency_cm-1": 58, "symmetry": "Bu (⊥ b)", "relative_intensity": 0, "raman_active": false, "kinetic_energy": "Ag 89%"}, {"frequency_cm-1": 67, "symmetry": "Bg", "relative_intensity": null, "raman_active": true, "kinetic_energy": "O 93%", "motion": "turns AsO₄ groups"}, {"frequency_cm-1": 74, "symmetry": "Ag", "relative_intensity": null, "raman_active": true, "kinetic_energy": "Ag 75%"}, {"frequency_cm-1": 76, "symmetry": "Bu (⊥ b)", "relative_intensity": 3, "raman_active": false, "kinetic_energy": "Ag 82%"}, {"frequency_cm-1": 93, "symmetry": "Au (∥ b)", "relative_intensity": 0, "raman_active": false, "kinetic_energy": "O 85%", "motion": "turns AsO₄ groups"}, {"frequency_cm-1": 121, "symmetry": "Bu (⊥ b)", "relative_intensity": 2, "raman_active": false, "kinetic_energy": "Ag 42%, O 25%, As 18%"}, {"frequency_cm-1": 147, "symmetry": "Bg", "relative_intensity": null, "raman_active": true, "kinetic_energy": "O 50%, As 50%", "motion": "shifts AsO₄ groups"}, {"frequency_cm-1": 161, "symmetry": "Bu (⊥ b)", "relative_intensity": 7, "raman_active": false, "kinetic_energy": "Ag 68%, O 18%"}, {"frequency_cm-1": 180, "symmetry": "Au (∥ b)", "relative_intensity": 0, "raman_active": false, "kinetic_energy": "O 98%", "motion": "turns AsO₄ groups"}, {"frequency_cm-1": 180, "symmetry": "Ag", "relative_intensity": null, "raman_active": true, "kinetic_energy": "As 40%, Ag 31%, O 29%", "motion": "shifts AsO₄ groups"}, {"frequency_cm-1": 190, "symmetry": "Ag", "relative_intensity": null, "raman_active": true, "kinetic_energy": "As 58%, O 40%", "motion": "shifts AsO₄ groups"}, {"frequency_cm-1": 227, "symmetry": "Bu (⊥ b)", "relative_intensity": 8, "raman_active": false, "kinetic_energy": "Sc 41%, O 37%, As 16%"}, {"frequency_cm-1": 227, "symmetry": "Bg", "relative_intensity": null, "raman_active": true, "kinetic_energy": "O 100%", "motion": "turns AsO₄ groups"}, {"frequency_cm-1": 249, "symmetry": "Au (∥ b)", "relative_intensity": 63, "raman_active": false, "kinetic_energy": "O 51%, Sc 47%"}, {"frequency_cm-1": 263, "symmetry": "Bu (⊥ b)", "relative_intensity": 34, "raman_active": false, "kinetic_energy": "Sc 45%, O 45%"}, {"frequency_cm-1": 300, "symmetry": "Bu (⊥ b)", "relative_intensity": 23, "raman_active": false, "kinetic_energy": "Sc 48%, O 42%"}, {"frequency_cm-1": 313, "symmetry": "Au (∥ b)", "relative_intensity": 5, "raman_active": false, "kinetic_energy": "O 71%, As 18%", "motion": "bends AsO₄ groups"}, {"frequency_cm-1": 316, "symmetry": "Ag", "relative_intensity": null, "raman_active": true, "kinetic_energy": "O 90%", "motion": "turns AsO₄ groups"}, {"frequency_cm-1": 336, "symmetry": "Bg", "relative_intensity": null, "raman_active": true, "kinetic_energy": "O 79%, As 21%", "motion": "bends AsO₄ groups"}, {"frequency_cm-1": 354, "symmetry": "Bu (⊥ b)", "relative_intensity": 28, "raman_active": false, "kinetic_energy": "O 58%, As 26%", "motion": "bends AsO₄ groups"}, {"frequency_cm-1": 356, "symmetry": "Ag", "relative_intensity": null, "raman_active": true, "kinetic_energy": "O 94%", "motion": "bends AsO₄ groups"}, {"frequency_cm-1": 365, "symmetry": "Bg", "relative_intensity": null, "raman_active": true, "kinetic_energy": "O 93%", "motion": "bends AsO₄ groups"}, {"frequency_cm-1": 382, "symmetry": "Au (∥ b)", "relative_intensity": 3, "raman_active": false, "kinetic_energy": "O 58%, Sc 25%, As 16%", "motion": "stretches Sc–O"}, {"frequency_cm-1": 399, "symmetry": "Ag", "relative_intensity": null, "raman_active": true, "kinetic_energy": "O 83%, As 16%", "motion": "bends AsO₄ groups"}, {"frequency_cm-1": 412, "symmetry": "Bu (⊥ b)", "relative_intensity": 18, "raman_active": false, "kinetic_energy": "O 93%", "motion": "bends AsO₄ groups"}, {"frequency_cm-1": 451, "symmetry": "Bu (⊥ b)", "relative_intensity": 37, "raman_active": false, "kinetic_energy": "O 65%, As 20%", "motion": "bends AsO₄ groups"}, {"frequency_cm-1": 456, "symmetry": "Ag", "relative_intensity": null, "raman_active": true, "kinetic_energy": "O 87%", "motion": "bends AsO₄ groups"}, {"frequency_cm-1": 744, "symmetry": "Au (∥ b)", "relative_intensity": 100, "raman_active": false, "kinetic_energy": "O 81%, As 19%", "motion": "stretches As–O antisymmetrically"}, {"frequency_cm-1": 756, "symmetry": "Bg", "relative_intensity": null, "raman_active": true, "kinetic_energy": "O 83%, As 17%", "motion": "stretches As–O antisymmetrically"}, {"frequency_cm-1": 788, "symmetry": "Bu (⊥ b)", "relative_intensity": 64, "raman_active": false, "kinetic_energy": "O 86%", "motion": "stretches As–O antisymmetrically"}, {"frequency_cm-1": 799, "symmetry": "Ag", "relative_intensity": null, "raman_active": true, "kinetic_energy": "O 83%, As 17%", "motion": "stretches As–O antisymmetrically"}, {"frequency_cm-1": 815, "symmetry": "Bu (⊥ b)", "relative_intensity": 83, "raman_active": false, "kinetic_energy": "O 83%, As 17%", "motion": "stretches As–O antisymmetrically"}, {"frequency_cm-1": 840, "symmetry": "Ag", "relative_intensity": null, "raman_active": true, "kinetic_energy": "O 91%", "motion": "stretches As–O"}, {"frequency_cm-1": 846, "symmetry": "Bu (⊥ b)", "relative_intensity": 19, "raman_active": false, "kinetic_energy": "O 94%", "motion": "stretches As–O"}, {"frequency_cm-1": 854, "symmetry": "Ag", "relative_intensity": null, "raman_active": true, "kinetic_energy": "O 88%", "motion": "stretches As–O"}]}}, "ground_state": {"method": "r²SCAN", "program": "dft", "energy_above_hull_meV_per_atom": 17, "magnetic_order": "none"}, "notes_on_the_results": {"notes": ["The second strongest line, at 815 cm⁻¹, is 83% as strong as the strongest, so a small error could make them change places. No line or strength counts as a value, since the structure is unstable.", "The Born charges, as means over directions and each element's atoms, are 1.36 for Ag, 4.38 for Sc, 3.80 for As and −2.01 for O. A line's dipole needn't follow from the mean Born charges, since their principal values run from 1.01 to 1.75 for Ag and from −3.31 to −1.23 for O.", "An imaginary frequency means that in r²SCAN the crystal would distort along that vibration. Moving the atoms along the vibration at 21i cm⁻¹ would lower the space group to C2."]}, "run_times": {"this_property": ["r²SCAN DFPT Γ-point phonons, permittivity and Born charges with their ground state (14 atoms, 75 k-points, further k-points of its own for the field's response): 41 s on 16 vCPUs (AMD EPYC).", "r²SCAN DFPT Γ-point phonons with their ground state (14 atoms, 320 k-points): 2.5 min on 16 vCPUs (Intel Xeon).", "Together these used 51 vCPU-minutes."]}}